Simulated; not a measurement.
{"formula": "BaAu2F12", "space_group": "P-4m2", "property": "relaxed structure and formation energy", "method": {"name": "r²SCAN+rVV10", "program": "our DFT code", "known_error": "On layered crystals in our tests, it missed measured formation enthalpies by 0.08 eV per atom and volumes by 1.9% on average; but in 131 F-rich crystals, r²SCAN+rVV10, mostly without a U, made every volume smaller than the measured one, by 6% on average. Its competing phases and elements may have used any of our builds. Put on one zero, their energies agreed within 0.13 meV per atom in nine of ten, but about one magnetic run in fifty ended in another state."}, "notes": ["The values with spin–orbit coupling rest on a further run, with no atom moved. All the others leave it out. In our tests on six compounds, our DFT code and VASP differed by 0.01 eV per atom on average in the coupling's effect on the formation energy.", "The hull is built from a list of measured and predicted phases of these elements, in the same method. Most of those were relaxed by a learned potential and then loosely by DFT, which in a few left the potential's cell as it was.", "In our tests the cohesive energies of 22 transition metals missed by 0.4 eV per atom on average, and a compound carries its elements' errors in proportion.", "A label such as F1 counts that element's sites, in the structure's order.", "The formation energy is relative to bcc Ba, fcc Au and F₂ molecules.", "In our tests on compounds of Rh, Ir, Pd, Pt or Au with oxygen or a halogen, the gap in r²SCAN+rVV10 was typically 30 to 50% narrower than HSE06's, which may itself be too wide."], "caution": "Some of these results are doubtful; see the notes after them.", "structure": {"cell": {"a": 6.223, "c": 6.505}, "sites": [["Ba", "1a", 0, 0, 0], ["Au", "2g", 0, 0.5, 0.2818], ["F", "2g", 0, 0.5, 0.5722], ["F", "2g", 0, 0.5, 0.9858], ["F", "8l", 0.2075, 0.2735, 0.2735]], "relaxed_in": "r²SCAN+rVV10", "before_relaxation": {"source": "a guess, made by putting other elements into another crystal's structure, and relaxing or resizing it with learned potentials", "space_group": "P-4m2", "cell": {"a": 6.337, "c": 6.952}, "sites": [["Ba", "1a", 0, 0, 0], ["Au", "2g", 0, 0.5, 0.2621], ["F", "2g", 0, 0.5, 0.5338], ["F", "2g", 0, 0.5, 0.9842], ["F", "8l", 0.2049, 0.2775, 0.2536]]}}, "values": {"formation_energy_eV_per_atom": -1.721, "energy_above_hull_meV_per_atom": 20, "cohesive_energy_eV_per_atom": 3.09, "band_gap_eV": 2.38, "gap_is_direct": true, "least_direct_gap_eV": 2.38, "density_g_per_cm3": 5.0, "volume_Å3_per_atom": 16.8, "magnetic_order": "none", "formation_energy_with_spin_orbit_eV_per_atom": -1.756, "band_gap_with_spin_orbit_eV": 2.3, "least_direct_gap_with_spin_orbit_eV": 2.3, "dimensions_of_bonding": 2, "is_polar": false, "nearest_neighbours_Å": {"Au–F": 1.89, "Ba–F": 2.78}, "neighbours": {"Ba": "12 F (8 at 2.78 and 4 at 3.11 Å) [distorted BaF₁₂ cuboctahedron]", "Au": "6 F (1 at 1.89, 4 at 1.91 and 1 at 1.93 Å) [AuF₆ octahedron, angles 85 to 95°]", "F1": "1 Au at 1.89 Å", "F2": "1 Au at 1.93 Å and 2 Ba at 3.11 Å", "F3": "1 Au at 1.91 Å and 1 Ba at 2.78 Å"}, "shortest_distances_of_other_pairs_Å": {"Ba–Au": 3.61}, "lowest_mixture_of_other_formulas": [{"formula": "BaAuF7", "space_group": "P-1", "share_of_atoms": 0.6, "formation_energy_eV_per_atom": -2.207, "structure_is_from": "our own calculations"}, {"formula": "AuF5", "space_group": "P2_1/c", "share_of_atoms": 0.4, "formation_energy_eV_per_atom": -0.967, "structure_is_by_analogy": true}], "energy_above_that_mixture_meV_per_atom": -10}, "notes_on_the_results": {"notes": ["DFT reaches this structure both by itself and after a learned potential has taken the relaxation's first steps. No distortion of lower symmetry was looked for, except any that an order of spins or orbitals brings, so the crystal may be unstable against one.", "In a separate calculation of its elastic constants at 0 K, a strain lowered the structure's energy, so it came out mechanically unstable. These values are for it undistorted.", "Through its 12 F, Ba shares faces with 4 Au, and corners with 4 Ba. Through its 6 F, Au shares faces with 2 Ba.", "The strongest bonds, judged by their lengths, form layers, and the shortest contact between those is F–F at 2.69 Å.", "The crystal lies 20 meV per atom above another structure of this formula, one built by analogy with a form of BaSb₂F₁₂, in space group P1. That structure has a formation energy of −1.741 eV per atom and 14.9 Å³ per atom, and is listed with 15 atoms in its primitive cell. On its own mesh of k-points, that structure's gap is 2.5 eV in r²SCAN+rVV10.", "The AuF₅ in the mixture lies 11 meV per atom below a measured form, which is in space group Pnma (COD 1510145).", "No moments survive from a start with parallel spins.", "The band gap is direct, at Γ. The valence bands are as high at M, to within 0.01 eV."]}, "run_times": {"relaxation_and_ground_state": ["The learned potential PET-MAD, first guess at the structure, which DFT may not use (15 atoms): 12 s on 4 vCPUs (AMD EPYC).", "Our DFT code, r²SCAN+rVV10 single point, 3 runs (15 atoms, 36 k-points): from 12 s to 20 s (spin-polarised) on 4 vCPUs (AMD EPYC), summing to 51 s.", "Our DFT code, r²SCAN+rVV10 relaxation, 3 runs (15 atoms): from 18 s (36 k-points, 4 steps) to 37 s (36 k-points, 8 steps) on 4 vCPUs (AMD EPYC), summing to 81 s.", "Our DFT code, r²SCAN+rVV10 relaxation (15 atoms, 150 k-points, 2 steps): 12 s on 16 vCPUs (AMD EPYC).", "Our DFT code, r²SCAN+rVV10 single point with band energies (15 atoms, 36 k-points, bands at 46 k-points): 11 s on 16 vCPUs (AMD EPYC).", "Our DFT code, r²SCAN+rVV10 single point with band energies, 2 runs (15 atoms, 36 k-points): 13 s (bands at 7 k-points) and 22 s (bands at 21 k-points) on 4 vCPUs (AMD EPYC).", "Our DFT code, r²SCAN+rVV10+SOC single point with band energies (15 atoms, 36 k-points, bands at 9 k-points): 20 s on 16 vCPUs (AMD EPYC).", "Together these used 23 vCPU-minutes."]}}